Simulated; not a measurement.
{"title": "Selective deposition: binding and first reactions of MoCl₅ [molybdenum pentachloride] on chlorinated monoclinic HfO₂(-111), with 2.3 terminal Cl and 6.9 bridging Cl per nm²", "series": [{"series": "Selective deposition: MoCl₅ [molybdenum pentachloride] on each surface", "what_changes": "the surface"}, {"series": "Selective deposition: each precursor on chlorinated monoclinic HfO₂(-111), with 2.3 terminal Cl and 6.9 bridging Cl per nm²", "what_changes": "the precursor"}], "method": {"slab": "The slab was cut from the bulk crystal, with 3 trilayers, of which the lowest is held. Some of the top layer's O were each exchanged for two Cl, at places that were sought with the learned potential PET-MAD and ranked in r²SCAN+rVV10. Its back has the same ending, which is held too. For this record DFT relaxed all but the 42 held atoms of the slab's 120 (Hf₃₆O₆₀Cl₂₄), in a periodic cell of 11.87 by 12.09 Å at 114° (1.31 nm²) that is 30 Å high.", "dft": "Plane-wave PAW DFT, with a cutoff of 540 eV (around which the plane waves fade out), the Γ point alone, Gaussian smearing of 0.01 eV and a dipole correction. Each gas is one molecule in a box, at the same cutoff. Structures were converged on r²SCAN+rVV10's own forces, to 0.03 eV/Å unless a doubt says otherwise, by our optimiser, in which a learned potential only chooses the next point. Each energy is then a single point with a search for lower electronic states, magnetic ones included. The values in HSE06-D3(BJ), optB88-vdW and rev-vdW-DF2 are such single points on r²SCAN+rVV10's structures, and not those methods' own minima or saddles. ωB97M-V was run only where r²SCAN+rVV10 gives the slab a gap of over 1.2 eV in all the states concerned.", "search_for_poses": "Poses of the whole molecule were proposed by the learned potential PET-MAD-S 1.6.0 and another learned potential, from 208 starts and by brief heating. DFT relaxed 6 of the lowest. The bound state is the lowest that stayed whole, of those and of the reactions' own starts, and a lower one may exist.", "search_for_reactions": "None of the sorts of reaction that we search suits this molecule and face, so only its binding was calculated. That doesn't show that it can't react.", "states": "All of these are r²SCAN+rVV10's, unless a key names another method. An atom's number is its place in the cell, and a bonded neighbour is any atom within about 1.3 times the sum of the covalent radii, which at a saddle can be a mere contact. An imaginary wavenumber is from DFT's curvature along a direction that the optimiser's model gave, so its size is a lower limit. Atoms' moments are Hirshfeld's. A slab's gap and edges are those of the whole thin slab at its k-points, surface states and underside included, so they aren't the material's own. Where a molecule has no bound empty level, its LUMO is a state of its box. The dipole is the whole cell's, and is positive where its positive end is on top. Positions are those of the molecule and the atoms that hold it, with the vacuum along +z."}, "known_errors": ["This method's transition states missed our check against measurements: r²SCAN+rVV10 put 18 of 19, mostly of small molecules on silicon and metals, lower against the gas than experiments do, and was off by 0.38 eV on average (76% of their mean size, or 3.7 decades in a rate at 250 °C), and rev-vdW-DF2 by 0.30 eV (59%). A second check judged r²SCAN+rVV10's mean errors by pass marks that we fixed beforehand. Its measurements are mostly of small molecules, and its desorptions mostly of weakly bound ones, near 200 K. The 55 free-energy barriers to desorption from metals were 22% off, mostly too high, which passes, but is no better than guessing one value for all (rev-vdW-DF2 was 30% off, mostly too low, and misses). Without Au and Ag r²SCAN+rVV10's error is 32%, which would miss. The 31 on bare oxides and graphite were 18% off, which passes (rev-vdW-DF2 was 29% off, and misses). The 20 prefactors of desorption were 1.5 decades off, mostly too high, which only just passes, but is no better than guessing one value for all. The 16 free-energy barriers to a first reaction on metals were 26% off, mostly too low, which misses (rev-vdW-DF2 was 26% off, mostly too low, and misses). The 14 free-energy barriers to a layer's decomposition on metals were 51% off, mostly too high, which misses, and is no better than guessing one value for all (rev-vdW-DF2 was 50% off, and misses). The worst was four times too high, in a perfect layer that left its fragments no free site, and 3 more layers gave no value. The 10 chances that a precursor reacts at a collision were 4.2 decades off, too high in 8, which misses, and is no better than guessing one value for all (rev-vdW-DF2 was 4.0 decades off, too high in 8, and misses). About half of those references are our estimates from the dose that saturates a face, whereas the calculation is for its best site. The 12 chances that H₂ or CH₄ reacts at a collision with a metal were 1.6 decades off, too high in 12, which passes (rev-vdW-DF2 was 1.0 decades off, too high in 10, and passes). The 43 full layers' densities were 27% off, which misses. On metals the outcome was right for 42 of 43 molecules that react on heating, and 18 of 27 that leave whole, which misses. Another 5 of its slowest cases hadn't ended. No rate was checked for a precursor of Mo, Ru or Hf, on a native oxide, or for any precursor on a layer.", "In r²SCAN+rVV10, 39 bound states moved by 0.02 eV on average (1% of the binding), and by 0.2 eV at most. The tops of 34 fastest reactions moved by 0.11 eV (11% of the barrier): four were lower by 0.1 to 0.5 eV, and three were higher, the worst by 0.8 and 1.2 eV. Once a slower reaction's top fell by 0.5 eV, which made it the fastest. Both searches share their potentials and their rules for sites, so they can miss the same path.", "Outside the rates, energies are electronic ones, extrapolated to no smearing, with no zero-point, thermal or entropy terms and no spin–orbit coupling. They hold for this slab and coverage, and the slab's size wasn't varied for this case.", "The face is one ideal slab, without steps, defects or impurities other than any that its description names, and it carries one such molecule in each cell.", "These are calculated steps on ideal slabs, and no forecast of whether or where a film grows, even where the methods agree. A rule that we built on such steps called 22 of 50 published cases of selective deposition rightly (44%), where always saying “no selectivity” gets 25."], "doubts": ["Its Cl are crowded, as close as about 3 Å, so taking one off also releases strain."], "binding": {"value": {"quantity": "adsorption energy, which is negative where it binds. With its sign turned it's the barrier to desorption, if none lies in the way of adsorption", "eV": {"r²SCAN+rVV10": -0.58, "HSE06-D3(BJ)": -0.82, "optB88-vdW": -0.67, "rev-vdW-DF2": -0.48}, "agreement": "The slab's 4 methods with dispersion agree on the sign, and span 0.34 eV, or 59% of r²SCAN+rVV10's value."}, "relaxed_poses_above_the_lowest_in_r²SCAN+rVV10_eV": "0.00, 0.00, 0.00 (it reacted), 0.00 (it reacted), 0.02, 0.12. These are the relaxations' own energies, before any search for a lower magnetic state.", "held_by": "1 bond between its Mo and the face's Cl", "shortest_distances_Å": {"its Mo to the face's Cl": 2.79}, "its_most_stretched_bond": "Mo–Cl, by 3%", "states": {"the surface alone": {"bonded_neighbours_Å": {"Cl118": "Hf100 2.42"}, "bader_charges_e": {"Cl118": -0.67}, "gap_eV": {"r²SCAN+rVV10": 3.65, "HSE06-D3(BJ)": 4.64}, "band_edges_from_the_vacuum_eV": {"r²SCAN+rVV10": {"highest_filled": -7.85, "lowest_empty": -4.2}, "HSE06-D3(BJ)": {"highest_filled": -8.45, "lowest_empty": -3.81}}, "dipole_e_Å": -0.02}, "the free molecule": {"bonded_neighbours_Å": {"Mo121": "Cl126 2.22, Cl125 2.24, Cl122 2.24, Cl124 2.31, Cl123 2.31", "Cl122": "Mo121 2.24"}, "bader_charges_e": {"Mo121": 2.08, "Cl122": -0.39}, "moments_muB": {"molecule": 1.0, "Mo121": 0.79}, "homo_lumo_gap_eV": {"r²SCAN+rVV10": 0.49, "HSE06-D3(BJ)": 1.66}}, "the bound molecule": {"bonded_neighbours_Å": {"Cl118": "Hf100 2.52, Mo121 2.79", "Mo121": "Cl123 2.23, Cl122 2.27, Cl126 2.27, Cl125 2.31, Cl124 2.34, Cl118 2.79", "Cl122": "Mo121 2.27"}, "bader_charges_e": {"Cl118": -0.68, "Mo121": 2.11, "Cl122": -0.41, "sum over the atoms from the gas": -0.07}, "moments_muB": {"cell": 1.0, "Mo121": 0.8}, "gap_eV": {"r²SCAN+rVV10": 0.54, "HSE06-D3(BJ)": 1.71}, "dipole_e_Å": -0.35}}, "vibrations": {"method": "r²SCAN+rVV10, harmonic, with imaginary wavenumbers written as negative", "moving_atoms": "Cl6Mo", "zero_point_energy_less_the_reactants_eV": 0.02, "wavenumbers_per_cm": [420, 394, 377, 365, 302, 265, 192, 179, 170, 161, 158, 155, 142, 104, 82, 58, 56, 45, 31, 25, 17]}, "positions_Å": "Hf100 4.51 3.35 14.94; Cl118 3.71 3.70 17.30; Mo121 4.13 2.82 19.92; Cl122 1.91 2.44 19.67; Cl123 4.44 2.21 22.04; Cl124 4.55 0.63 19.19; Cl125 3.73 5.01 20.51; Cl126 6.25 3.37 19.31"}, "rates": {"about": "Rates are by transition-state theory, from each named method's energies on r²SCAN+rVV10's structures, with a value for each temperature. The spread is the range of the methods' logarithms. rev-vdW-DF2 and optB88-vdW are close kin, so their agreement shows little. Gases are ideal, with their translation, rigid rotation, symmetry number and spin. Calculated vibrations are r²SCAN+rVV10's harmonic ones, of the whole molecule and of the surface's light atoms that it engages. A small imaginary one counts as real, and any under 50 cm⁻¹ is raised to that. Every site is taken to cover 0.2 nm², to match the calculated one, to ignore its neighbours and to trap each molecule that strikes it while it's empty. Desorption follows from that by detailed balance. “At once” marks a constant over kT/h, about 10¹³ s⁻¹, where this theory fails and no spread is given. Tunnelling, other conformers and a weakly bound molecule's free gliding are left out, so the spread isn't the whole error. These are single steps on an ideal face, and not rates of growth.", "celsius": [150, 250, 350, 450], "gas_pressure_Pa": 10, "log10_collisions_with_a_site_per_second": [4.2, 4.1, 4.1, 4.1], "the_whole_molecule": {"vibrations": "calculated", "entropy_of_adsorption_J_per_mol_K_at_250_C_and_1_bar": -177, "desorption": {"log10_prefactor_per_second_at_250_C": 17.2, "arrhenius_activation_energy_eV_at_250_C": {"r²SCAN+rVV10": 0.46, "optB88-vdW": 0.56, "HSE06-D3(BJ)": 0.71}, "log10_rate_constant_per_second": {"r²SCAN+rVV10": [11.6, 12.7, "at once", "at once"], "rev-vdW-DF2": [12.8, "at once", "at once", "at once"], "optB88-vdW": [10.5, 11.8, 12.6, "at once"], "HSE06-D3(BJ)": [8.7, 10.4, 11.4, 12.2], "spread": [4.1, null, null, null]}}, "log10_share_of_sites_taken_if_it_did_not_react": {"r²SCAN+rVV10": [-7.4, -8.6, -9.3, -9.8], "rev-vdW-DF2": [-8.6, -9.5, -10.1, -10.5], "optB88-vdW": [-6.3, -7.6, -8.5, -9.1], "HSE06-D3(BJ)": [-4.5, -6.2, -7.3, -8.1], "spread": [4.1, 3.3, 2.8, 2.4]}}}, "run_times": ["placing of the adsorbate's starts, by geometry alone: 3 s on 4 vCPUs (AMD EPYC).", "relaxations with a learned potential, and not DFT, 2 runs (126 atoms): 2 to 39 s each on one shared H100.", "anneals by molecular dynamics, and relaxations with a learned potential, and not DFT (126 atoms): 35 s on one shared H100.", "search for poses with the learned potential PET-MAD-S 1.6.0 and D3 (126 atoms): 1,226 s on 16 vCPUs (Intel Xeon).", "r²SCAN+rVV10 relaxation, with the learned potential PET-MAD choosing the steps, 8 runs (120 to 126 atoms): 77 to 5,585 s each on 16 vCPUs (AMD EPYC, Intel Xeon).", "r²SCAN+rVV10 single point, with a search for lower electronic states, 3 runs (120 to 126 atoms): 186 to 1,416 s each on 16 vCPUs (Intel Xeon).", "r²SCAN+rVV10 relaxation of a molecule in the DFT code, with the learned potential PET-MAD choosing the steps (6 atoms): 104 s on 8 vCPUs (AMD EPYC).", "r²SCAN+rVV10 single point of a molecule in the DFT code, with a search for lower electronic states (6 atoms): 59 s on 8 vCPUs (AMD EPYC).", "r²SCAN+rVV10 force constants by finite differences in the DFT code, 2 runs (120 to 126 atoms): 97 to 3,447 s each on 16 vCPUs (AMD EPYC, Intel Xeon).", "r²SCAN+rVV10 force constants by finite differences in the DFT code (6 atoms): 446 s on 8 vCPUs (AMD EPYC).", "rev-vdW-DF2 single point, with a search for lower electronic states, 2 runs (120 to 126 atoms): 163 to 177 s each on 16 vCPUs (AMD EPYC, Intel Xeon).", "optB88-vdW single point, with a search for lower electronic states, 2 runs (120 to 126 atoms): 66 to 496 s each on 16 vCPUs (AMD EPYC, Intel Xeon).", "HSE06-D3(BJ) single point, with a search for lower electronic states, 2 runs (120 to 126 atoms): 613 to 1,716 s each on 16 vCPUs (AMD EPYC).", "rev-vdW-DF2 single point of a molecule in the DFT code, with a search for lower electronic states (6 atoms): 35 s on 8 vCPUs (AMD EPYC).", "optB88-vdW single point of a molecule in the DFT code, with a search for lower electronic states (6 atoms): 36 s on 8 vCPUs (AMD EPYC).", "HSE06-D3(BJ) single point of a molecule in the DFT code, with a search for lower electronic states (6 atoms): 16 s on one H200."]}